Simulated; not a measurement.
{"material": "amorphous Nd₀.₇Ti₀.₃O₁.₆₅ on GaN", "family": "amorphous insulators on GaN and silicon carbide", "design": {"channel": "GaN", "host": "Nd", "guest": "Ti", "share": 0.3, "nitrogen": 0}, "what": "one periodic stack of amorphous Nd₀.₇Ti₀.₃O₁.₆₅ and GaN(0001), with two interfaces", "formula": "Ga120Nd28Ti12H18N120O75", "method": "Quenched from the melt with the learned potential PET-MAD, and partly relaxed in r²SCAN (our DFT code) with the channel's inner planes held. The barriers use this stack's line-up, HSE06 edges for the channel, and dielectric-dependent PBE0 edges for the vibrating glass. The channel is two mirrored halves, whose backs are capped with hydrogen and face each other across a gap.", "check_against_measurements": {"summary": "Barriers for holes were compared with 18 photoemission values from three groups, mostly of simple oxides on GaN. A change of insulator within one group's values was 0.63 eV off, against 1.03 eV for predicting no change, but among the metal oxides alone it was hardly better than predicting no change. Barriers for electrons failed the same check (1.6 eV off, no better than no change), and oxynitrides, the interface's own dipole and the other properties are unchecked.", "properties": {"barrier for holes": {"bar": "missed, with an error in a change of 0.63 eV, where 0.5 was allowed and predicting no change gives 1.03", "least_change_taken_as_resolved": "0.65 eV"}}, "failed": {"barrier for electrons": "an error in a change of 1.63 eV, against a bar of 0.50 and 1.60 for predicting no change"}}, "known_limit": "Against 12 measured cases on GaN and SiC, ten of this method's conduction edges were within about 0.8 eV, as often high as low. MgO's was about 3 eV too low, and that of an oxide of Al and Ti 1.5 eV too high. So a change in the barrier for electrons between insulators was no better than predicting none. Where our DFT code holds a lanthanide's 4f shell in the core, it uses pslibrary's PAW files with an added f projector. That projector was set by agreement with VASP, so a repeat in VASP isn't wholly independent.", "caveats": ["The learned potential treated Nd as La. DFT has Nd with its 4f shell in the core, so the edges leave out any 4f levels.", "By our own rule, a cell is partly crystallised if its cations' strongest Bragg peak is over half a perfect crystal's. Glassy ones have 0.15 to 0.4 of it, and some lie between.", "The hybrid's gaps of these glasses can miss those of real films by about 2 eV either way. Silica's is 9.9 eV against a measured 8.9 (Afanas'ev and Stesmans, 2000), and MgO's barriers on GaN are 2.3 eV for holes and 0.1 for electrons, against a measured 1.2 and 2.8 (Supardan and colleagues, 2019)."], "quench_ps": 13.8, "partly_crystallised": false, "strongest_bragg_peak_of_the_cations": 0.203, "barriers_ev": {"electrons": 1.574, "holes": 0.562}, "r2scan_gap_at_one_k_point_ev": 1.915, "largest_force_left_ev_angstrom": 0.089, "structure_from_learned_potential": {"lattice_angstrom": [[9.567, 5.524, 0.0], [-9.567, 5.524, 0.0], [0.0, 0.0, 47.957]], "sites_fractional": [["Ga", 0.9989, 0.5137, 0.5838], ["Ga", 0.1716, 0.8371, 0.5847], ["Ga", 0.0009, 0.9995, 0.5758], ["Ga", 0.17, 0.3318, 0.5833], ["Ga", 0.3269, 0.6587, 0.5846], ["Ga", 0.3377, 0.1631, 0.5828], ["Ga", 0.5005, 0.498, 0.5852], ["Ga", 0.6633, 0.8326, 0.5868], ["Ga", 0.4997, 0.9982, 0.587], ["Ga", 0.6687, 0.3316, 0.586], ["Ga", 0.8371, 0.6716, 0.5868], ["Ga", 0.8385, 0.1733, 0.5878], ["N", 0.1688, 0.6714, 0.5705], ["N", 0.3372, 0.9995, 0.5707], ["N", 0.1696, 0.1657, 0.5702], ["N", 0.3356, 0.4966, 0.5708], ["N", 0.4968, 0.8295, 0.5726], ["N", 0.5025, 0.3331, 0.5715], ["N", 0.6673, 0.6674, 0.5732], ["N", 0.8334, 0.0024, 0.5726], ["N", 0.6692, 0.1642, 0.5727], ["N", 0.829, 0.5031, 0.5713], ["N", 0.0014, 0.8327, 0.5706], ["N", 0.0046, 0.3417, 0.5731], ["Ga", 0.1673, 0.6672, 0.5304], ["Ga", 0.3344, 0.9994, 0.5305], ["Ga", 0.1692, 0.1685, 0.5291], ["Ga", 0.3345, 0.5003, 0.5304], ["Ga", 0.4993, 0.8331, 0.5316], ["Ga", 0.5015, 0.3342, 0.5309], ["Ga", 0.6669, 0.6668, 0.5317], ["Ga", 0.8302, 0.0004, 0.5305], ["Ga", 0.6665, 0.1661, 0.5318], ["Ga", 0.832, 0.5001, 0.5309], ["Ga", 1.0, 0.8303, 0.5297], ["Ga", 0.9999, 0.3345, 0.5314], ["N", 0.0, 0.5, 0.5176], ["N", 0.1667, 0.8333, 0.5176], ["N", 0.0, 0.0, 0.5176], ["N", 0.1667, 0.3333, 0.5176], ["N", 0.3333, 0.6667, 0.5176], ["N", 0.3333, 0.1667, 0.5176], ["N", 0.5, 0.5, 0.5176], ["N", 0.6667, 0.8333, 0.5176], ["N", 0.5, 0.0, 0.5176], ["N", 0.6667, 0.3333, 0.5176], ["N", 0.8333, 0.6667, 0.5176], ["N", 0.8333, 0.1667, 0.5176], ["Ga", 0.0, 0.5, 0.4767], ["Ga", 0.1667, 0.8333, 0.4767], ["Ga", 0.0, 0.0, 0.4767], ["Ga", 0.1667, 0.3333, 0.4767], ["Ga", 0.3333, 0.6667, 0.4767], ["Ga", 0.3333, 0.1667, 0.4767], ["Ga", 0.5, 0.5, 0.4767], ["Ga", 0.6667, 0.8333, 0.4767], ["Ga", 0.5, 0.0, 0.4767], ["Ga", 0.6667, 0.3333, 0.4767], ["Ga", 0.8333, 0.6667, 0.4767], ["Ga", 0.8333, 0.1667, 0.4767], ["N", 0.1667, 0.6667, 0.4634], ["N", 0.3333, 1.0, 0.4634], ["N", 0.1667, 0.1667, 0.4634], ["N", 0.3333, 0.5, 0.4634], ["N", 0.5, 0.8333, 0.4634], ["N", 0.5, 0.3333, 0.4634], ["N", 0.6667, 0.6667, 0.4634], ["N", 0.8333, 1.0, 0.4634], ["N", 0.6667, 0.1667, 0.4634], ["N", 0.8333, 0.5, 0.4634], ["N", 0.0, 0.8333, 0.4634], ["N", 1.0, 0.3333, 0.4634], ["Ga", 0.1667, 0.6667, 0.4226], ["Ga", 0.3333, 1.0, 0.4226], ["Ga", 0.1667, 0.1667, 0.4226], ["Ga", 0.3333, 0.5, 0.4226], ["Ga", 0.5, 0.8333, 0.4226], ["Ga", 0.5, 0.3333, 0.4226], ["Ga", 0.6667, 0.6667, 0.4226], ["Ga", 0.8333, 1.0, 0.4226], ["Ga", 0.6667, 0.1667, 0.4226], ["Ga", 0.8333, 0.5, 0.4226], ["Ga", 0.0, 0.8333, 0.4226], ["Ga", 1.0, 0.3333, 0.4226], ["N", 0.0, 0.5, 0.4092], ["N", 0.1667, 0.8333, 0.4092], ["N", 0.0, 0.0, 0.4092], ["N", 0.1667, 0.3333, 0.4092], ["N", 0.3333, 0.6667, 0.4092], ["N", 0.3333, 0.1667, 0.4092], ["N", 0.5, 0.5, 0.4092], ["N", 0.6667, 0.8333, 0.4092], ["N", 0.5, 0.0, 0.4092], ["N", 0.6667, 0.3333, 0.4092], ["N", 0.8333, 0.6667, 0.4092], ["N", 0.8333, 0.1667, 0.4092], ["Ga", 0.0, 0.5, 0.3684], ["Ga", 0.1667, 0.8333, 0.3684], ["Ga", 0.0, 0.0, 0.3684], ["Ga", 0.1667, 0.3333, 0.3684], ["Ga", 0.3333, 0.6667, 0.3684], ["Ga", 0.3333, 0.1667, 0.3684], ["Ga", 0.5, 0.5, 0.3684], ["Ga", 0.6667, 0.8333, 0.3684], ["Ga", 0.5, 0.0, 0.3684], ["Ga", 0.6667, 0.3333, 0.3684], ["Ga", 0.8333, 0.6667, 0.3684], ["Ga", 0.8333, 0.1667, 0.3684], ["N", 0.1667, 0.6667, 0.3551], ["N", 0.3333, 1.0, 0.3551], ["N", 0.1667, 0.1667, 0.3551], ["N", 0.3333, 0.5, 0.3551], ["N", 0.5, 0.8333, 0.3551], ["N", 0.5, 0.3333, 0.3551], ["N", 0.6667, 0.6667, 0.3551], ["N", 0.8333, 1.0, 0.3551], ["N", 0.6667, 0.1667, 0.3551], ["N", 0.8333, 0.5, 0.3551], ["N", 0.0, 0.8333, 0.3551], ["N", 1.0, 0.3333, 0.3551], ["H", 0.3333, 1.0, 0.3338], ["H", 0.1667, 0.1667, 0.3338], ["H", 0.3333, 0.5, 0.3338], ["H", 0.5, 0.8333, 0.3338], ["H", 0.6667, 0.6667, 0.3338], ["H", 0.6667, 0.1667, 0.3338], ["H", 0.8333, 0.5, 0.3338], ["H", 0.0, 0.8333, 0.3338], ["H", 1.0, 0.3333, 0.3338], ["Ga", 0.9907, 0.49, 0.9983], ["Ga", 0.1686, 0.8235, 0.0017], ["Ga", 0.0013, 0.9985, 0.0018], ["Ga", 0.1641, 0.3412, 0.9989], ["Ga", 0.3363, 0.665, 0.9988], ["Ga", 0.3308, 0.1616, 0.0], ["Ga", 0.4966, 0.4946, 0.0004], ["Ga", 0.665, 0.8328, 0.0027], ["Ga", 0.5025, 0.9979, 0.9979], ["Ga", 0.6611, 0.3293, 0.9996], ["Ga", 0.8343, 0.6655, 0.0089], ["Ga", 0.8362, 0.1591, 0.9987], ["N", 0.1634, 0.6549, 0.0124], ["N", 0.3341, 0.9959, 0.0128], ["N", 0.1665, 0.1704, 0.0123], ["N", 0.3349, 0.5013, 0.0136], ["N", 0.4972, 0.8316, 0.014], ["N", 0.4952, 0.3271, 0.0137], ["N", 0.6654, 0.6636, 0.0137], ["N", 0.8349, 0.9951, 0.0144], ["N", 0.6689, 0.1647, 0.0121], ["N", 0.8293, 0.4957, 0.0138], ["N", 0.0039, 0.8312, 0.0147], ["N", 0.9949, 0.3292, 0.0133], ["Ga", 0.1664, 0.664, 0.0537], ["Ga", 0.3348, 0.0003, 0.0539], ["Ga", 0.1677, 0.1687, 0.0537], ["Ga", 0.3331, 0.5004, 0.054], ["Ga", 0.4984, 0.8333, 0.0543], ["Ga", 0.4995, 0.3323, 0.0542], ["Ga", 0.6643, 0.666, 0.0554], ["Ga", 0.8338, 0.0005, 0.0548], ["Ga", 0.6671, 0.1658, 0.0532], ["Ga", 0.8332, 0.4968, 0.0551], ["Ga", 0.0025, 0.8351, 0.0558], ["Ga", 0.9994, 0.3325, 0.0538], ["N", 0.0, 0.5, 0.0675], ["N", 0.1667, 0.8333, 0.0675], ["N", 0.0, 0.0, 0.0675], ["N", 0.1667, 0.3333, 0.0675], ["N", 0.3333, 0.6667, 0.0675], ["N", 0.3333, 0.1667, 0.0675], ["N", 0.5, 0.5, 0.0675], ["N", 0.6667, 0.8333, 0.0675], ["N", 0.5, 0.0, 0.0675], ["N", 0.6667, 0.3333, 0.0675], ["N", 0.8333, 0.6667, 0.0675], ["N", 0.8333, 0.1667, 0.0675], ["Ga", 0.0, 0.5, 0.1083], ["Ga", 0.1667, 0.8333, 0.1083], ["Ga", 0.0, 0.0, 0.1083], ["Ga", 0.1667, 0.3333, 0.1083], ["Ga", 0.3333, 0.6667, 0.1083], ["Ga", 0.3333, 0.1667, 0.1083], ["Ga", 0.5, 0.5, 0.1083], ["Ga", 0.6667, 0.8333, 0.1083], ["Ga", 0.5, 0.0, 0.1083], ["Ga", 0.6667, 0.3333, 0.1083], ["Ga", 0.8333, 0.6667, 0.1083], ["Ga", 0.8333, 0.1667, 0.1083], ["N", 0.1667, 0.6667, 0.1217], ["N", 0.3333, 1.0, 0.1217], ["N", 0.1667, 0.1667, 0.1217], ["N", 0.3333, 0.5, 0.1217], ["N", 0.5, 0.8333, 0.1217], ["N", 0.5, 0.3333, 0.1217], ["N", 0.6667, 0.6667, 0.1217], ["N", 0.8333, 1.0, 0.1217], ["N", 0.6667, 0.1667, 0.1217], ["N", 0.8333, 0.5, 0.1217], ["N", 0.0, 0.8333, 0.1217], ["N", 1.0, 0.3333, 0.1217], ["Ga", 0.1667, 0.6667, 0.1625], ["Ga", 0.3333, 1.0, 0.1625], ["Ga", 0.1667, 0.1667, 0.1625], ["Ga", 0.3333, 0.5, 0.1625], ["Ga", 0.5, 0.8333, 0.1625], ["Ga", 0.5, 0.3333, 0.1625], ["Ga", 0.6667, 0.6667, 0.1625], ["Ga", 0.8333, 1.0, 0.1625], ["Ga", 0.6667, 0.1667, 0.1625], ["Ga", 0.8333, 0.5, 0.1625], ["Ga", 0.0, 0.8333, 0.1625], ["Ga", 1.0, 0.3333, 0.1625], ["N", 0.0, 0.5, 0.1758], ["N", 0.1667, 0.8333, 0.1758], ["N", 0.0, 0.0, 0.1758], ["N", 0.1667, 0.3333, 0.1758], ["N", 0.3333, 0.6667, 0.1758], ["N", 0.3333, 0.1667, 0.1758], ["N", 0.5, 0.5, 0.1758], ["N", 0.6667, 0.8333, 0.1758], ["N", 0.5, 0.0, 0.1758], ["N", 0.6667, 0.3333, 0.1758], ["N", 0.8333, 0.6667, 0.1758], ["N", 0.8333, 0.1667, 0.1758], ["Ga", 0.0, 0.5, 0.2166], ["Ga", 0.1667, 0.8333, 0.2166], ["Ga", 0.0, 0.0, 0.2166], ["Ga", 0.1667, 0.3333, 0.2166], ["Ga", 0.3333, 0.6667, 0.2166], ["Ga", 0.3333, 0.1667, 0.2166], ["Ga", 0.5, 0.5, 0.2166], ["Ga", 0.6667, 0.8333, 0.2166], ["Ga", 0.5, 0.0, 0.2166], ["Ga", 0.6667, 0.3333, 0.2166], ["Ga", 0.8333, 0.6667, 0.2166], ["Ga", 0.8333, 0.1667, 0.2166], ["N", 0.1667, 0.6667, 0.23], ["N", 0.3333, 1.0, 0.23], ["N", 0.1667, 0.1667, 0.23], ["N", 0.3333, 0.5, 0.23], ["N", 0.5, 0.8333, 0.23], ["N", 0.5, 0.3333, 0.23], ["N", 0.6667, 0.6667, 0.23], ["N", 0.8333, 1.0, 0.23], ["N", 0.6667, 0.1667, 0.23], ["N", 0.8333, 0.5, 0.23], ["N", 0.0, 0.8333, 0.23], ["N", 1.0, 0.3333, 0.23], ["H", 0.3333, 1.0, 0.2512], ["H", 0.1667, 0.1667, 0.2512], ["H", 0.3333, 0.5, 0.2512], ["H", 0.5, 0.8333, 0.2512], ["H", 0.6667, 0.6667, 0.2512], ["H", 0.6667, 0.1667, 0.2512], ["H", 0.8333, 0.5, 0.2512], ["H", 0.0, 0.8333, 0.2512], ["H", 1.0, 0.3333, 0.2512], ["O", 0.8044, 0.632, 0.8642], ["Ti", 0.0883, 0.3151, 0.884], ["Nd", 0.9096, 0.7322, 0.7124], ["O", 0.4933, 0.4518, 0.9016], ["Nd", 0.4826, 0.3087, 0.7144], ["O", 0.7437, 0.7549, 0.6802], ["O", 0.6531, 0.3382, 0.9618], ["O", 0.0053, 0.6059, 0.8247], ["O", 0.3989, 0.0934, 0.7301], ["O", 0.7768, 0.8908, 0.8058], ["O", 0.9569, 0.337, 0.9011], ["O", 0.1018, 0.4179, 0.6872], ["O", 0.734, 0.1398, 0.8563], ["O", 0.4553, 0.4392, 0.7518], ["O", 0.6767, 0.3314, 0.6239], ["Ti", 0.2346, 0.4416, 0.8244], ["O", 0.4937, 0.9684, 0.6787], ["O", 0.8209, 0.0565, 0.6815], ["Nd", 0.7454, 0.2309, 0.9354], ["O", 0.485, 0.0288, 0.8029], ["O", 0.4855, 0.9892, 0.6251], ["O", 0.7014, 0.3658, 0.8991], ["O", 0.0514, 0.8718, 0.6696], ["Nd", 0.1362, 0.5743, 0.9326], ["Nd", 0.0767, 0.4268, 0.642], ["O", 0.6895, 0.6557, 0.7359], ["O", 0.9003, 0.9151, 0.8845], ["Ti", 0.6565, 0.5339, 0.764], ["Nd", 0.3049, 0.3337, 0.9358], ["Nd", 0.4592, 0.6265, 0.878], ["O", 0.0451, 0.6538, 0.8878], ["O", 0.1316, 0.9343, 0.9116], ["Nd", 0.9189, 0.0637, 0.7748], ["O", 0.0618, 0.9563, 0.7955], ["O", 0.6454, 0.0088, 0.9109], ["Ti", 0.1585, 0.9578, 0.9484], ["O", 0.1626, 0.8105, 0.9627], ["Nd", 0.6465, 0.8392, 0.7155], ["O", 0.5896, 0.8554, 0.8546], ["Nd", 0.2011, 0.6275, 0.7134], ["O", 0.357, 0.697, 0.9591], ["Nd", 0.8314, 0.0067, 0.8473], ["O", 0.2379, 0.462, 0.901], ["O", 0.1312, 0.2608, 0.8025], ["Ti", 0.6333, 0.1502, 0.8249], ["Nd", 0.8827, 0.7293, 0.8135], ["O", 0.8519, 0.1345, 0.9612], ["Nd", 0.5736, 0.0799, 0.7576], ["O", 0.7812, 0.0947, 0.7411], ["Nd", 0.9848, 0.2223, 0.7134], ["O", 0.8689, 0.7318, 0.922], ["O", 0.3355, 0.1608, 0.6217], ["Nd", 0.5199, 0.7362, 0.798], ["O", 0.3788, 0.803, 0.8903], ["O", 0.1657, 0.8567, 0.6221], ["O", 0.0096, 0.965, 0.9638], ["O", 0.2996, 0.1296, 0.9608], ["Nd", 0.6761, 0.5223, 0.9331], ["O", 0.6693, 0.3279, 0.8302], ["O", 0.9534, 0.9507, 0.7357], ["O", 0.0836, 0.1671, 0.9109], ["Ti", 0.3312, 0.3048, 0.6379], ["Nd", 0.8921, 0.4288, 0.777], ["O", 0.3131, 0.5076, 0.7887], ["Nd", 0.679, 0.1551, 0.6561], ["O", 0.3504, 0.4003, 0.8425], ["O", 0.5289, 0.8449, 0.7581], ["O", 0.9969, 0.5585, 0.6213], ["O", 0.869, 0.1929, 0.6254], ["Nd", 0.5229, 0.3199, 0.8683], ["O", 0.0687, 0.1578, 0.8582], ["Ti", 0.94, 0.7552, 0.8868], ["O", 0.2908, 0.6075, 0.6214], ["Nd", 0.8411, 0.9493, 0.9306], ["O", 0.6639, 0.3646, 0.7552], ["O", 0.0788, 0.3981, 0.8503], ["O", 0.196, 0.7227, 0.666], ["O", 0.4953, 0.4862, 0.9627], ["Ti", 0.1142, 0.0559, 0.8853], ["Nd", 0.2238, 0.1258, 0.8245], ["Ti", 0.038, 0.713, 0.6482], ["O", 0.8605, 0.706, 0.625], ["O", 0.6343, 0.3153, 0.6824], ["Nd", 0.453, 0.7683, 0.6515], ["O", 0.858, 0.618, 0.7715], ["Nd", 0.3112, 0.993, 0.6598], ["O", 0.1763, 0.2982, 0.6221], ["Ti", 0.5199, 0.8335, 0.9424], ["O", 0.4828, 0.4693, 0.6249], ["O", 0.6336, 0.5989, 0.7976], ["Ti", 0.2891, 0.3371, 0.7705], ["Ti", 0.5426, 0.9609, 0.878], ["O", 0.1272, 0.7819, 0.7306], ["O", 0.6567, 0.8334, 0.9645], ["O", 0.9103, 0.5892, 0.6747], ["Nd", 0.695, 0.5065, 0.652], ["O", 0.0221, 0.4264, 0.7431], ["O", 0.5798, 0.7486, 0.9161], ["Nd", 0.1802, 0.9939, 0.7508], ["O", 0.5254, 0.9928, 0.9597], ["O", 0.0845, 0.8938, 0.8561], ["Nd", 0.2145, 0.7688, 0.8522], ["O", 0.3218, 0.6348, 0.8357], ["O", 0.7689, 0.1819, 0.7978], ["Nd", 0.873, 0.9254, 0.65], ["O", 0.1766, 0.3951, 0.9621], ["O", 0.4715, 0.0557, 0.859], ["O", 0.4251, 0.6898, 0.6978], ["O", 0.3277, 0.258, 0.6735], ["O", 0.1666, 0.2293, 0.7437], ["O", 0.295, 0.1592, 0.8774], ["Nd", 0.8825, 0.4372, 0.8618], ["O", 0.331, 0.2064, 0.7833], ["O", 0.9557, 0.4766, 0.9604], ["O", 0.6654, 0.842, 0.6249]]}, "structure_after_r2scan": {"lattice_angstrom": [[9.567, 5.524, 0.0], [-9.567, 5.524, 0.0], [0.0, 0.0, 47.957]], "sites_fractional": [["Ga", 0.9992, 0.5167, 0.5846], ["Ga", 0.1718, 0.839, 0.5846], ["Ga", 0.0012, 0.0001, 0.577], ["Ga", 0.1714, 0.3337, 0.5839], ["Ga", 0.3281, 0.6608, 0.5855], ["Ga", 0.338, 0.1655, 0.5828], ["Ga", 0.5021, 0.5, 0.5858], ["Ga", 0.6622, 0.8343, 0.5878], ["Ga", 0.5006, 0.0012, 0.5869], ["Ga", 0.6692, 0.3343, 0.5868], ["Ga", 0.8366, 0.6729, 0.5873], ["Ga", 0.8401, 0.1773, 0.5885], ["N", 0.1698, 0.6731, 0.5707], ["N", 0.3377, 0.002, 0.5706], ["N", 0.1692, 0.1671, 0.5705], ["N", 0.337, 0.4985, 0.5713], ["N", 0.497, 0.8316, 0.5727], ["N", 0.5031, 0.3352, 0.5716], ["N", 0.6675, 0.6699, 0.5734], ["N", 0.8339, 0.0044, 0.5733], ["N", 0.6707, 0.1677, 0.5729], ["N", 0.8296, 0.5049, 0.5716], ["N", 0.0009, 0.8334, 0.5706], ["N", 0.0068, 0.3448, 0.5732], ["Ga", 0.1675, 0.6673, 0.5308], ["Ga", 0.3345, 0.9997, 0.5307], ["Ga", 0.1688, 0.1685, 0.5296], ["Ga", 0.3348, 0.5007, 0.5309], ["Ga", 0.4991, 0.8333, 0.532], ["Ga", 0.5018, 0.3347, 0.5312], ["Ga", 0.6669, 0.6671, 0.5322], ["Ga", 0.8303, 0.0006, 0.5311], ["Ga", 0.6667, 0.1668, 0.5321], ["Ga", 0.8321, 0.5003, 0.5313], ["Ga", 0.9997, 0.8305, 0.5301], ["Ga", 0.0004, 0.3352, 0.5319], ["N", 0.0, 0.5, 0.5176], ["N", 0.1667, 0.8333, 0.5176], ["N", 0.0, 0.0, 0.5176], ["N", 0.1667, 0.3333, 0.5176], ["N", 0.3333, 0.6667, 0.5176], ["N", 0.3333, 0.1667, 0.5176], ["N", 0.5, 0.5, 0.5176], ["N", 0.6667, 0.8333, 0.5176], ["N", 0.5, 0.0, 0.5176], ["N", 0.6667, 0.3333, 0.5176], ["N", 0.8333, 0.6667, 0.5176], ["N", 0.8333, 0.1667, 0.5176], ["Ga", 0.0, 0.5, 0.4767], ["Ga", 0.1667, 0.8333, 0.4767], ["Ga", 0.0, 0.0, 0.4767], ["Ga", 0.1667, 0.3333, 0.4767], ["Ga", 0.3333, 0.6667, 0.4767], ["Ga", 0.3333, 0.1667, 0.4767], ["Ga", 0.5, 0.5, 0.4767], ["Ga", 0.6667, 0.8333, 0.4767], ["Ga", 0.5, 0.0, 0.4767], ["Ga", 0.6667, 0.3333, 0.4767], ["Ga", 0.8333, 0.6667, 0.4767], ["Ga", 0.8333, 0.1667, 0.4767], ["N", 0.1667, 0.6667, 0.4634], ["N", 0.3333, 1.0, 0.4634], ["N", 0.1667, 0.1667, 0.4634], ["N", 0.3333, 0.5, 0.4634], ["N", 0.5, 0.8333, 0.4634], ["N", 0.5, 0.3333, 0.4634], ["N", 0.6667, 0.6667, 0.4634], ["N", 0.8333, 1.0, 0.4634], ["N", 0.6667, 0.1667, 0.4634], ["N", 0.8333, 0.5, 0.4634], ["N", 0.0, 0.8333, 0.4634], ["N", 1.0, 0.3333, 0.4634], ["Ga", 0.1667, 0.6667, 0.4226], ["Ga", 0.3333, 1.0, 0.4226], ["Ga", 0.1667, 0.1667, 0.4226], ["Ga", 0.3333, 0.5, 0.4226], ["Ga", 0.5, 0.8333, 0.4226], ["Ga", 0.5, 0.3333, 0.4226], ["Ga", 0.6667, 0.6667, 0.4226], ["Ga", 0.8333, 1.0, 0.4226], ["Ga", 0.6667, 0.1667, 0.4226], ["Ga", 0.8333, 0.5, 0.4226], ["Ga", 0.0, 0.8333, 0.4226], ["Ga", 1.0, 0.3333, 0.4226], ["N", 0.0, 0.5, 0.4092], ["N", 0.1667, 0.8333, 0.4092], ["N", 0.0, 0.0, 0.4092], ["N", 0.1667, 0.3333, 0.4092], ["N", 0.3333, 0.6667, 0.4092], ["N", 0.3333, 0.1667, 0.4092], ["N", 0.5, 0.5, 0.4092], ["N", 0.6667, 0.8333, 0.4092], ["N", 0.5, 0.0, 0.4092], ["N", 0.6667, 0.3333, 0.4092], ["N", 0.8333, 0.6667, 0.4092], ["N", 0.8333, 0.1667, 0.4092], ["Ga", 0.0, 0.5, 0.3684], ["Ga", 0.1667, 0.8333, 0.3684], ["Ga", 0.0, 0.0, 0.3684], ["Ga", 0.1667, 0.3333, 0.3684], ["Ga", 0.3333, 0.6667, 0.3684], ["Ga", 0.3333, 0.1667, 0.3684], ["Ga", 0.5, 0.5, 0.3684], ["Ga", 0.6667, 0.8333, 0.3684], ["Ga", 0.5, 0.0, 0.3684], ["Ga", 0.6667, 0.3333, 0.3684], ["Ga", 0.8333, 0.6667, 0.3684], ["Ga", 0.8333, 0.1667, 0.3684], ["N", 0.1667, 0.6667, 0.3551], ["N", 0.3333, 1.0, 0.3551], ["N", 0.1667, 0.1667, 0.3551], ["N", 0.3333, 0.5, 0.3551], ["N", 0.5, 0.8333, 0.3551], ["N", 0.5, 0.3333, 0.3551], ["N", 0.6667, 0.6667, 0.3551], ["N", 0.8333, 1.0, 0.3551], ["N", 0.6667, 0.1667, 0.3551], ["N", 0.8333, 0.5, 0.3551], ["N", 0.0, 0.8333, 0.3551], ["N", 1.0, 0.3333, 0.3551], ["H", 0.3333, 1.0, 0.3338], ["H", 0.1667, 0.1667, 0.3338], ["H", 0.3333, 0.5, 0.3338], ["H", 0.5, 0.8333, 0.3338], ["H", 0.6667, 0.6667, 0.3338], ["H", 0.6667, 0.1667, 0.3338], ["H", 0.8333, 0.5, 0.3338], ["H", 0.0, 0.8333, 0.3338], ["H", 1.0, 0.3333, 0.3338], ["Ga", 0.99, 0.491, 0.9975], ["Ga", 0.1678, 0.8247, 0.001], ["Ga", 0.0, 0.999, 0.0017], ["Ga", 0.1629, 0.3431, 0.9989], ["Ga", 0.3331, 0.6649, 0.9986], ["Ga", 0.3303, 0.1638, 0.999], ["Ga", 0.4954, 0.4944, 0.9994], ["Ga", 0.6639, 0.8327, 0.0022], ["Ga", 0.5023, 0.9994, 0.9973], ["Ga", 0.6612, 0.3301, 0.9988], ["Ga", 0.834, 0.6658, 0.0077], ["Ga", 0.8353, 0.1604, 0.9978], ["N", 0.1621, 0.6567, 0.0126], ["N", 0.3333, 0.9977, 0.0122], ["N", 0.1657, 0.1712, 0.0122], ["N", 0.3351, 0.5026, 0.0136], ["N", 0.4966, 0.8322, 0.0136], ["N", 0.495, 0.3277, 0.0133], ["N", 0.6646, 0.6637, 0.0135], ["N", 0.8335, 0.9958, 0.0141], ["N", 0.6684, 0.1654, 0.012], ["N", 0.8286, 0.4963, 0.0138], ["N", 0.0034, 0.832, 0.0145], ["N", 0.9933, 0.3298, 0.0133], ["Ga", 0.1661, 0.6642, 0.0535], ["Ga", 0.3348, 0.0007, 0.0534], ["Ga", 0.1677, 0.169, 0.0534], ["Ga", 0.3333, 0.5007, 0.0538], ["Ga", 0.4982, 0.8334, 0.0539], ["Ga", 0.4994, 0.3323, 0.0537], ["Ga", 0.6643, 0.6659, 0.0549], ["Ga", 0.8335, 0.0007, 0.0544], ["Ga", 0.6671, 0.1661, 0.0529], ["Ga", 0.833, 0.497, 0.0546], ["Ga", 0.0022, 0.8348, 0.0554], ["Ga", 0.9989, 0.3325, 0.0535], ["N", 0.0, 0.5, 0.0675], ["N", 0.1667, 0.8333, 0.0675], ["N", 0.0, 0.0, 0.0675], ["N", 0.1667, 0.3333, 0.0675], ["N", 0.3333, 0.6667, 0.0675], ["N", 0.3333, 0.1667, 0.0675], ["N", 0.5, 0.5, 0.0675], ["N", 0.6667, 0.8333, 0.0675], ["N", 0.5, 0.0, 0.0675], ["N", 0.6667, 0.3333, 0.0675], ["N", 0.8333, 0.6667, 0.0675], ["N", 0.8333, 0.1667, 0.0675], ["Ga", 0.0, 0.5, 0.1083], ["Ga", 0.1667, 0.8333, 0.1083], ["Ga", 0.0, 0.0, 0.1083], ["Ga", 0.1667, 0.3333, 0.1083], ["Ga", 0.3333, 0.6667, 0.1083], ["Ga", 0.3333, 0.1667, 0.1083], ["Ga", 0.5, 0.5, 0.1083], ["Ga", 0.6667, 0.8333, 0.1083], ["Ga", 0.5, 0.0, 0.1083], ["Ga", 0.6667, 0.3333, 0.1083], ["Ga", 0.8333, 0.6667, 0.1083], ["Ga", 0.8333, 0.1667, 0.1083], ["N", 0.1667, 0.6667, 0.1217], ["N", 0.3333, 1.0, 0.1217], ["N", 0.1667, 0.1667, 0.1217], ["N", 0.3333, 0.5, 0.1217], ["N", 0.5, 0.8333, 0.1217], ["N", 0.5, 0.3333, 0.1217], ["N", 0.6667, 0.6667, 0.1217], ["N", 0.8333, 1.0, 0.1217], ["N", 0.6667, 0.1667, 0.1217], ["N", 0.8333, 0.5, 0.1217], ["N", 0.0, 0.8333, 0.1217], ["N", 1.0, 0.3333, 0.1217], ["Ga", 0.1667, 0.6667, 0.1625], ["Ga", 0.3333, 1.0, 0.1625], ["Ga", 0.1667, 0.1667, 0.1625], ["Ga", 0.3333, 0.5, 0.1625], ["Ga", 0.5, 0.8333, 0.1625], ["Ga", 0.5, 0.3333, 0.1625], ["Ga", 0.6667, 0.6667, 0.1625], ["Ga", 0.8333, 1.0, 0.1625], ["Ga", 0.6667, 0.1667, 0.1625], ["Ga", 0.8333, 0.5, 0.1625], ["Ga", 0.0, 0.8333, 0.1625], ["Ga", 1.0, 0.3333, 0.1625], ["N", 0.0, 0.5, 0.1758], ["N", 0.1667, 0.8333, 0.1758], ["N", 0.0, 0.0, 0.1758], ["N", 0.1667, 0.3333, 0.1758], ["N", 0.3333, 0.6667, 0.1758], ["N", 0.3333, 0.1667, 0.1758], ["N", 0.5, 0.5, 0.1758], ["N", 0.6667, 0.8333, 0.1758], ["N", 0.5, 0.0, 0.1758], ["N", 0.6667, 0.3333, 0.1758], ["N", 0.8333, 0.6667, 0.1758], ["N", 0.8333, 0.1667, 0.1758], ["Ga", 0.0, 0.5, 0.2166], ["Ga", 0.1667, 0.8333, 0.2166], ["Ga", 0.0, 0.0, 0.2166], ["Ga", 0.1667, 0.3333, 0.2166], ["Ga", 0.3333, 0.6667, 0.2166], ["Ga", 0.3333, 0.1667, 0.2166], ["Ga", 0.5, 0.5, 0.2166], ["Ga", 0.6667, 0.8333, 0.2166], ["Ga", 0.5, 0.0, 0.2166], ["Ga", 0.6667, 0.3333, 0.2166], ["Ga", 0.8333, 0.6667, 0.2166], ["Ga", 0.8333, 0.1667, 0.2166], ["N", 0.1667, 0.6667, 0.23], ["N", 0.3333, 1.0, 0.23], ["N", 0.1667, 0.1667, 0.23], ["N", 0.3333, 0.5, 0.23], ["N", 0.5, 0.8333, 0.23], ["N", 0.5, 0.3333, 0.23], ["N", 0.6667, 0.6667, 0.23], ["N", 0.8333, 1.0, 0.23], ["N", 0.6667, 0.1667, 0.23], ["N", 0.8333, 0.5, 0.23], ["N", 0.0, 0.8333, 0.23], ["N", 1.0, 0.3333, 0.23], ["H", 0.3333, 1.0, 0.2512], ["H", 0.1667, 0.1667, 0.2512], ["H", 0.3333, 0.5, 0.2512], ["H", 0.5, 0.8333, 0.2512], ["H", 0.6667, 0.6667, 0.2512], ["H", 0.6667, 0.1667, 0.2512], ["H", 0.8333, 0.5, 0.2512], ["H", 0.0, 0.8333, 0.2512], ["H", 1.0, 0.3333, 0.2512], ["O", 0.7836, 0.6224, 0.8646], ["Ti", 0.0689, 0.311, 0.8836], ["Nd", 0.9028, 0.7403, 0.7138], ["O", 0.4697, 0.4376, 0.9011], ["Nd", 0.4952, 0.2982, 0.7164], ["O", 0.7354, 0.7487, 0.681], ["O", 0.6532, 0.3361, 0.9611], ["O", 0.9789, 0.5918, 0.8237], ["O", 0.4027, 0.0919, 0.736], ["O", 0.7728, 0.9013, 0.8087], ["O", 0.9293, 0.3154, 0.9007], ["O", 0.0975, 0.4232, 0.6859], ["O", 0.7663, 0.171, 0.85], ["O", 0.4463, 0.4302, 0.7493], ["O", 0.677, 0.339, 0.6245], ["Ti", 0.2223, 0.4415, 0.8237], ["O", 0.4849, 0.9945, 0.678], ["O", 0.8097, 0.0599, 0.6821], ["Nd", 0.731, 0.219, 0.9343], ["O", 0.5058, 0.9936, 0.8066], ["O", 0.4868, 0.9989, 0.6248], ["O", 0.6819, 0.3501, 0.8995], ["O", 0.0474, 0.8841, 0.6684], ["Nd", 0.134, 0.5797, 0.9321], ["Nd", 0.0789, 0.4305, 0.6411], ["O", 0.6805, 0.6676, 0.7352], ["O", 0.8878, 0.9111, 0.8865], ["Ti", 0.6507, 0.548, 0.7629], ["Nd", 0.2916, 0.3371, 0.9358], ["Nd", 0.4255, 0.6056, 0.8778], ["O", 0.0195, 0.6366, 0.8887], ["O", 0.1196, 0.9298, 0.9116], ["Nd", 0.9162, 0.0592, 0.7746], ["O", 0.049, 0.9496, 0.7944], ["O", 0.6334, 0.996, 0.9112], ["Ti", 0.1537, 0.9609, 0.9477], ["O", 0.16, 0.8145, 0.9621], ["Nd", 0.6429, 0.8455, 0.7161], ["O", 0.565, 0.8397, 0.8573], ["Nd", 0.1908, 0.6382, 0.7103], ["O", 0.346, 0.6977, 0.9597], ["Nd", 0.8021, 0.9896, 0.8513], ["O", 0.2187, 0.4579, 0.9028], ["O", 0.1101, 0.2637, 0.803], ["Ti", 0.6371, 0.1563, 0.8244], ["Nd", 0.8688, 0.7302, 0.8136], ["O", 0.8469, 0.1337, 0.9604], ["Nd", 0.5729, 0.0673, 0.7604], ["O", 0.7797, 0.0919, 0.7421], ["Nd", 0.979, 0.2371, 0.7148], ["O", 0.8442, 0.7221, 0.9227], ["O", 0.3346, 0.1673, 0.6214], ["Nd", 0.5128, 0.7491, 0.8004], ["O", 0.3379, 0.778, 0.8915], ["O", 0.1629, 0.8646, 0.6214], ["O", 0.002, 0.9624, 0.9638], ["O", 0.2933, 0.1365, 0.9599], ["Nd", 0.6592, 0.5061, 0.9306], ["O", 0.6431, 0.3221, 0.8335], ["O", 0.9533, 0.9513, 0.7354], ["O", 0.0841, 0.1639, 0.9114], ["Ti", 0.3383, 0.3122, 0.639], ["Nd", 0.8845, 0.4458, 0.7742], ["O", 0.3168, 0.5078, 0.7895], ["Nd", 0.6781, 0.1655, 0.6564], ["O", 0.3293, 0.396, 0.8442], ["O", 0.5286, 0.8409, 0.7586], ["O", 0.9983, 0.5629, 0.6218], ["O", 0.8729, 0.2061, 0.6259], ["Nd", 0.4979, 0.2943, 0.8697], ["O", 0.0412, 0.1516, 0.8591], ["Ti", 0.9186, 0.7421, 0.8869], ["O", 0.2949, 0.6155, 0.6224], ["Nd", 0.8364, 0.9448, 0.9318], ["O", 0.6685, 0.3868, 0.7526], ["O", 0.0749, 0.4142, 0.8524], ["O", 0.2, 0.7403, 0.6655], ["O", 0.4888, 0.4792, 0.962], ["Ti", 0.0948, 0.0465, 0.8848], ["Nd", 0.1895, 0.126, 0.8241], ["Ti", 0.035, 0.7226, 0.6486], ["O", 0.8566, 0.7078, 0.6253], ["O", 0.6527, 0.3296, 0.6832], ["Nd", 0.446, 0.7902, 0.652], ["O", 0.8524, 0.6364, 0.7703], ["Nd", 0.3025, 0.0035, 0.6582], ["O", 0.1836, 0.3079, 0.6228], ["Ti", 0.5139, 0.8273, 0.9428], ["O", 0.4915, 0.4718, 0.6254], ["O", 0.6275, 0.6127, 0.7968], ["Ti", 0.2866, 0.3406, 0.7699], ["Ti", 0.5059, 0.9307, 0.8813], ["O", 0.1204, 0.7887, 0.7303], ["O", 0.6541, 0.8281, 0.964], ["O", 0.9152, 0.6038, 0.6758], ["Nd", 0.6982, 0.5124, 0.6536], ["O", 0.0155, 0.4374, 0.7404], ["O", 0.5493, 0.734, 0.9158], ["Nd", 0.1735, 0.9948, 0.7516], ["O", 0.5247, 0.9959, 0.9594], ["O", 0.0511, 0.8698, 0.8555], ["Nd", 0.1733, 0.734, 0.8518], ["O", 0.3103, 0.6365, 0.8347], ["O", 0.7507, 0.2186, 0.7932], ["Nd", 0.8579, 0.9216, 0.6525], ["O", 0.1721, 0.4019, 0.9629], ["O", 0.4838, 0.0595, 0.8634], ["O", 0.4234, 0.7157, 0.6973], ["O", 0.3441, 0.2578, 0.6739], ["O", 0.1456, 0.2264, 0.7458], ["O", 0.2684, 0.1301, 0.8705], ["Nd", 0.857, 0.4231, 0.8619], ["O", 0.3202, 0.2099, 0.7855], ["O", 0.9549, 0.4825, 0.9602], ["O", 0.6575, 0.846, 0.6257]]}, "definitions": "The barrier for holes is the channel's valence edge less the insulator's, and that for electrons is the insulator's conduction edge less the channel's. By our own rule, the glass's valence edge passes over one filled level for every 20 anions, which in oxides usually puts it 0.2 to 0.7 eV under the highest, and with nitrogen can put it further. Its conduction edge passes over up to as many empty levels that are spread over fewer than ten atoms.", "run_times": ["r²SCAN and HSE06 on the channel's crystal in our DFT code (4 atoms): 11 s on 16 vCPUs (Intel Xeon).", "melt, quench and vibrations of the glass with PET-MAD, 6 runs (98 atoms): 2,067 to 2,386 s each on 4 vCPUs (AMD EPYC).", "r²SCAN relaxation of the glass in our DFT code, 6 runs (98 atoms): 191 to 723 s each on 16 vCPUs (AMD EPYC, Intel Xeon).", "levels of the glass in our DFT code, once with HSE06 and twice with dielectric-dependent PBE0, 6 runs (98 atoms): 285 to 993 s each on 16 vCPUs (AMD EPYC, Intel Xeon).", "melt and quench of the insulator on the channel with PET-MAD, 10 runs (283 atoms): 814 to 1,801 s each on 16 vCPUs (AMD EPYC, Intel Xeon).", "r²SCAN relaxation of the stack in our DFT code, 10 runs (373 atoms): 473 to 1,385 s each on 16 vCPUs (AMD EPYC, Intel Xeon)."]}